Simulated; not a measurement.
{"property": "core-level binding energies and their shifts (XPS)", "surface": "bare GaAs(110)", "species": "aniline (aniline), adsorbed whole. Its N is bonded to 1 Ga of the surface.", "structure_from": "r²SCAN+rVV10 in our DFT code relaxed it, after a search with a learned potential. It's the lowest structure found in which the adsorbate stays whole, and its reactions, which may lead lower, weren't searched for. In that functional it lies at -1.34 eV from the clean slab and the free adsorbate.", "series": ["Core levels after adsorption of aniline on the bare (110) faces of zinc-blende semiconductors, changing the compound"], "slab": "The slab was cut from the bulk crystal, with 5 atomic layers and a bare, relaxed back. The lowest 2 are held. Here its cell has 30 Ga, 30 As, N, 6 C and 7 H in all, on 1.35 nm², which makes 0.74 of the added species per nm².", "definition": "A binding energy is the energy that takes one electron out of that atom's core shell, with the other electrons relaxed and the nuclei held, as in the main line of an X-ray photoelectron spectrum (XPS). It counts from the clean face's vacuum level, with the substrate's own lines held where they are on the clean face, as spectra are aligned in practice. A measured spectrum counts from the sample's Fermi level, and so lies several eV lower, so it's the distances between the lines here, the substrate's included, that compare with one. A shift is this line less the other, so that a positive one is a higher binding energy. Its initial-state part is the change in the depth of the shell's Kohn–Sham level without a hole, and its final-state part is the rest, which is negative where the hole is better screened. Satellites, multiplets and vibrations are left out.", "method": "Plane-wave PAW DFT in VASP 6.6.1, in r²SCAN, HSE06 and PBEsol, all on that one structure, with a cutoff of 450 eV, real-space projectors, Gaussian smearing of 0.05 eV, a shifted 2×2 mesh, and the Coulomb kernel cut off across the vacuum. The PAW files are Ga_d, As_GW, N_GW, C and H. Each energy is the difference of two self-consistent total energies, with and without the hole (ΔSCF). The hole is spherical and has no spin, and the rest of the core is frozen. The runs have no spin. The electron leaves the slab. Our own classical correction turns the thin slab, with a hole in every cell, into a thick solid with one hole. It treats the hole as a charge in a layered dielectric (after Komsa and Pasquarello, Phys. Rev. Lett. 110, 095505, 2013), whose permittivity is the slab's own answer to a field in r²SCAN. With a hole the bands' fillings are held, with few or no empty bands, so VASP's warnings of too few bands and of their order are expected. The energy is minimised until a step gains under 3 meV, or for at most 16 steps (twice, if those still gain over 30), in PBEsol from the ground state's orbitals, and then in each other functional from the last one's. That aims at the state which grows out of the ground state, though where the hole pulls an empty level down, electrons can drift into it. HSE06 took one point of that mesh, plus r²SCAN's change from there to the whole mesh. Charges are Bader's, from critic2, and count the hole's own. They're only a rough guide to a shift, since a hole makes its atom's basin swell, and the border between two atoms of one element moves easily. So a species' gain of Bader electrons overstates what the hole draws from the slab, most of all where its atom is bonded to the surface. A bond here is a distance within about 0.4 Å of the sum of two covalent radii.", "scale": "The calculation gives only differences, so each functional is made to match one measured line of each element, which no shift depends on: N 1s at 405.52 eV in NH3 gas (as given by Jana and Herbert, 2023); C 1s at 290.84 eV in CH4 gas (as given by Wang and Chong, 2025); Ga 2p3/2 at 1116.4 eV from the Fermi level in gallium (as given by the X-Ray Data Booklet), with HSE06 made to match r²SCAN on GaMe3 gas instead; As 3d5/2 at 41.7 eV from the Fermi level in arsenic (as given by the X-Ray Data Booklet), with HSE06 made to match r²SCAN on AsH3 gas instead. ", "known_errors": "Our lab check was on bare and ended faces of Si, Ge, diamond and SiC, small organic molecules on Si and Ge, and bare III–V faces. r²SCAN missed 31 measured shifts between two lines of one element in one sample by 0.12 eV on average, or 25% of their mean size (HSE06 by 0.12 eV and PBEsol by 0.14 eV), and by 0.6 at most, and had the right sign in 24 of the 25 of 0.2 eV or more. It missed 6 distances between lines of unlike elements by 0.17 eV on average, or 0.06% (HSE06 by 0.16 eV and PBEsol by 0.24 eV), and by 0.3 at most. In a change of those from one species or surface to another it missed by 0.23 eV, or 25% of the changes' mean size. That met our own marks. It had no case like this one, with such a species on this sort of substrate, so these values' errors may be larger. The scale of Ga and As is set in a metallic crystal, and carries over to other materials less well. On such scales r²SCAN's binding energies of gases were off from measurements by -0.1 to +0.1 eV for Sn, -1.2 to -0.3 eV for Ti, -1.1 to -0.3 eV for Cr, +0.3 to +0.4 eV for Fe and +0.2 to +0.9 eV for Co (at most 0.3%), and no other element was tested. A distance between such a line and another element's has that error too, and shifts between like compounds should be surer. On the molecules by which we chose the PAW files, r²SCAN's shifts differed on average from those of all-electron PySCF, whose whole core relaxes, by 0.04 eV for N (1%; 8 molecules; 0.02 eV in the final-state part alone), 0.05 eV for C (1%; 10 molecules; 0.03 eV in the final-state part alone), 0.04 eV for Ga (2%; 4 molecules; 0.29 eV in the final-state part alone) and 0.07 eV for As (3%; 3 molecules; 0.03 eV in the final-state part alone). In tests on a few insulators and semiconductors, a line moved by 0.03 eV on average and 0.16 at most with the holes twice as far apart, at the same coverage (21 holes, in PBEsol); by 0.03 eV on average and 0.10 at most with a thicker slab (9 holes, in PBEsol); by 0.01 eV on average and 0.08 at most with a finer k-mesh (15 holes, in PBEsol); by 0.03 eV on average and 0.13 at most with a cutoff of 600 eV and exact projectors (9 holes, in r²SCAN). Between our thin slabs of one compound, the distance of the substrate's own lines from each other varies by up to about 0.4 eV (0.7 in SrTiO₃). No shift of a surface species from a free molecule was checked against measurements, and such a one also has the error of the face's vacuum level. The lines are for this coverage, and include the field of the species in the other cells. In three PBEsol tests outside metals, a quarter of the coverage moved a line by 0.14 to 0.37 eV, or 14 to 27% of the species' change to the vacuum level. A line also depends on its structure: bonds 0.02 Å shorter moved one molecule's Hf 4f by 0.22 eV.", "substrate": {"about": "Its own lines are of a hole on one atom near the clean slab's middle, which is only 4 Å under its outermost atoms, moved by their initial-state shifts to the mean of that element's atoms there.", "binding_energy_eV": {"Ga 2p3/2": {"r²SCAN": 1121.82, "HSE06": 1121.84, "PBEsol": 1121.66}, "As 3d5/2": {"r²SCAN": 45.7, "HSE06": 45.74, "PBEsol": 45.76}}, "electronic_permittivity_in_the_slab's_middle_in_r²SCAN": 12.4, "change_of_the_vacuum_level_from_the_clean_face's_in_r²SCAN_eV": -0.63}, "lines": [{"line": "N 1s", "atom": "N1", "which_is": "N in aniline, bonded to 2 H and C, and to Ga of the surface", "atoms_like_it_with_itself": 1, "bond_lengths_ang": {"H": [1.02, 1.03], "C": [1.44], "surface Ga": [2.14]}, "height_over_the_clean_face's_outermost_heavy_atom_ang": 1.2, "binding_energy_eV": {"r²SCAN": 405.18, "HSE06": 405.22, "PBEsol": 405.11}, "shifts": [{"from": "free aniline's N bonded to 2 H and C", "eV": {"r²SCAN": -0.11, "HSE06": -0.05, "PBEsol": -0.19}, "initial-state_part_in_r²SCAN_eV": 2.16, "final-state_part_in_r²SCAN_eV": -2.27}], "in_r²SCAN": {"bader_charge_without_and_with_the_hole_e": [-1.3, -1.31], "species'_gain_of_bader_electrons_with_the_hole": 0.28, "correction_for_the_hole's_images_already_included_eV": 2.48}}, {"line": "C 1s", "atom": "C2", "which_is": "C in aniline, bonded to 2 C and N", "atoms_like_it_with_itself": 1, "bond_lengths_ang": {"C": [1.39, 1.39], "N": [1.44]}, "height_over_the_clean_face's_outermost_heavy_atom_ang": 2.4, "doubt": "Its energy was slow to settle, probably as electrons drifted into a level that the hole pulls down. So every functional's value may include some or all of that transfer, and a measured line may be split, or lie higher. ", "binding_energy_eV": {"r²SCAN": 290.94, "HSE06": 291.01, "PBEsol": 290.95}, "shifts": [{"from": "free aniline's C bonded to N and 2 C", "eV": {"r²SCAN": -0.4, "HSE06": -0.4, "PBEsol": -0.45}, "initial-state_part_in_r²SCAN_eV": 1.18, "final-state_part_in_r²SCAN_eV": -1.58}], "in_r²SCAN": {"bader_charge_without_and_with_the_hole_e": [0.25, -0.88], "species'_gain_of_bader_electrons_with_the_hole": 0.19, "correction_for_the_hole's_images_already_included_eV": 2.76}}, {"line": "C 1s", "atom": "C3", "which_is": "C in aniline, bonded to H and 2 C", "atoms_like_it_with_itself": 5, "bond_lengths_ang": {"H": [1.08], "C": [1.39, 1.39]}, "height_over_the_clean_face's_outermost_heavy_atom_ang": 4.3, "doubt": "Its energy was slow to settle, probably as electrons drifted into a level that the hole pulls down. So every functional's value may include some or all of that transfer, and a measured line may be split, or lie higher. ", "binding_energy_eV": {"r²SCAN": 289.92, "HSE06": 289.97, "PBEsol": 289.93}, "shifts": [{"from": "free aniline's C bonded to H and 2 C (the one at 290.07 eV in r²SCAN, 1.39 and 1.39 Å from its heavy neighbours)", "eV": {"r²SCAN": -0.16, "HSE06": -0.17, "PBEsol": -0.21}, "initial-state_part_in_r²SCAN_eV": 1.12, "final-state_part_in_r²SCAN_eV": -1.28}], "in_r²SCAN": {"bader_charge_without_and_with_the_hole_e": [-0.05, -1.22], "species'_gain_of_bader_electrons_with_the_hole": 0.16, "range_of_the_like_atoms'_initial-state_shifts_from_this_one_eV": [-0.15, 0.01], "correction_for_the_hole's_images_already_included_eV": 2.92}}, {"line": "Ga 2p3/2", "atom": "Ga4", "which_is": "surface Ga bonded to 3 As, and to N of the species", "atoms_like_it_with_itself": 1, "bond_lengths_ang": {"As": [2.44, 2.45, 2.46], "species N": [2.14]}, "height_over_the_clean_face's_outermost_heavy_atom_ang": -0.4, "binding_energy_eV": {"r²SCAN": 1121.87, "HSE06": 1121.9, "PBEsol": 1121.71}, "shifts": [{"from": "the substrate's own line", "eV": {"r²SCAN": 0.05, "HSE06": 0.06, "PBEsol": 0.05}, "initial-state_part_in_r²SCAN_eV": -0.23, "final-state_part_in_r²SCAN_eV": 0.28}], "in_r²SCAN": {"bader_charge_without_and_with_the_hole_e": [0.82, 0.79], "correction_for_the_hole's_images_already_included_eV": 2.24}}], "agreement_of_the_functionals": {"shifts_whose_sign_they_agree_on": 2, "shifts_whose_sign_they_disagree_on": 0, "other_shifts_within_0.1_eV_of_zero_in_one_or_more": 2, "their_mean_span": "0.06 eV, or 36% of the shifts' mean size"}, "clean_face's_top_atoms'_binding_energies_in_r²SCAN_eV": ["Ga bonded to 3 As, 0.7 Å deep: 1122.11"], "structure": {"about": "In Å, with z along the outward normal. The atoms with lines are numbered, and the rest of the species and the slab's nearest atoms follow.", "cell_ang": [[11.98, 0.0, 0.0], [0.0, 11.295, 0.0], [0.0, 0.0, 25.0]], "atoms": ["N1 0.00 0.00 0.00", "C2 0.53 0.54 1.22", "C3 0.27 1.92 3.16", "Ga4 -0.06 1.41 -1.61", "C 1.86 0.33 1.54", "C 2.40 0.92 2.67", "C 1.61 1.72 3.48", "C -0.27 1.34 2.03", "H -0.95 -0.37 0.11", "H 0.58 -0.79 -0.32", "H 2.47 -0.31 0.90", "H 3.44 0.75 2.92", "H 2.03 2.18 4.37", "H -0.35 2.55 3.79", "H -1.31 1.51 1.76", "As -0.08 -0.21 -3.43", "As 1.92 2.79 -1.17", "As -2.06 2.76 -1.16", "As 1.91 -2.89 -1.22", "As -2.07 -2.87 -1.20", "Ga 1.90 -1.65 -3.37"]}, "run_times": ["the ground state of a slab in VASP, in PBEsol and then r²SCAN, with its answer to a field (74 atoms): 1,249 s on 16 vCPUs (AMD EPYC).", "the ground state of a slab in VASP, in PBEsol and then r²SCAN and then HSE06 (74 atoms): 1,281 s on 16 vCPUs (Intel Xeon).", "a core hole of a slab in VASP, in PBEsol and then r²SCAN, 4 runs (74 atoms): 367 to 696 s each on 16 vCPUs (AMD EPYC, Intel Xeon).", "a core hole of a slab in VASP, in PBEsol and then r²SCAN and then HSE06, 4 runs (74 atoms): 826 to 1,300 s each on 16 vCPUs (AMD EPYC, Intel Xeon)."]}